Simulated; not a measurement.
{"formula": "CrIrPt2", "space_group": "P4/mmm", "property": "optical response and colour of a metal", "method": {"name": "r²SCAN", "program": "dft", "known_error": "In our tests on 21 metals, its reflectance near 633 nm missed the measured one by 4 percentage points in the median, but by 19 to 28 in copper, TiN and AuAl₂, and in an earlier test by 38 in VN."}, "notes": ["The spectrum is that of independent particles, without local fields or spin–orbit coupling. The free electrons' damping isn't calculated, but taken as 0.1 eV. The transitions between bands are smeared by 0.1 eV, and their lifetimes, which would smooth peaks and dips, are left out.", "A reflectance is a flat surface's at normal incidence, and the colour is that of its mirror reflection in daylight. They and ε are means over polarisations. The film is free-standing and has that mean ε, and the sunlight is AM1.5G. The sphere is far smaller than the wavelength, and a value for a range is a mean over photon energy. The dip is the lowest clear local minimum from 390 to 750 nm, and its place is only rough.", "These are the figures of the magnetic order that is given, and can change much with that order. The plasma energy and colour can be far off if the moments are false.", "The lowest plasmon is taken as the first energy at which ε₁ rises through zero with an ε₂ under 2, or under 5 if that zero is sharp.", "The remaining notes are on the crystal's structure and ground state.", "r²SCAN puts the magnetic metals Cr, Fe and Co too low in energy beside many of their compounds, so one that has been made can seem unstable, most of all where that element is among its competing phases.", "r²SCAN can give a metal moments that are too large, or that the real one lacks, and can choose the wrong order."], "structure": {"cell": {"a": 3.851, "c": 3.887}, "sites": [["Cr", "1a", 0, 0, 0], ["Ir", "1c", 0.5, 0.5, 0], ["Pt", "2e", 0, 0.5, 0.5]], "relaxed_in": "r²SCAN", "starting_structure": "a calculated one from the Alexandria database"}, "values": {"unscreened_plasma_energy_of_free_electrons_eV": 6.44, "least_unscreened_plasma_energy_over_polarisations_eV": 6.24, "polarisation_of_plasmon_and_onset": "none, as they are those of the mean ε", "lowest_plasmon_eV": null, "interband_onset_eV": null, "reflectance_percent": {"450 nm": 64, "550 nm": 58, "633 nm": 63, "650 nm": 63}, "permittivity_at_633_nm": {"ε1": -5.8, "ε2": 28}, "dip_in_reflectance": {"wavelength_nm": 560, "reflectance_percent": 58}, "interband_ε2": {"0.5 eV": 64, "0.75 eV": 43, "1 eV": 38, "1.25 eV": 37, "1.5 eV": 33, "2 eV": 26, "3 eV": 24, "5 eV": 6.4}, "plasmonic_quality_−ε1/ε2_at_633_nm": 0.21, "colour_CIELAB": {"L*": 82, "a*": 3, "b*": -4, "C*": 5}, "sunlight_absorbed_by_an_opaque_piece_percent": 31, "daylight_through_a_10_nm_film_percent": 15, "width_of_hyperbolic_range_eV": 0.0, "absorption_of_a_small_sphere_in_water_um2_per_um3": {"400 to 700 nm": 9.2, "700 to 1350 nm": 3.7}, "mean_interband_ε2_from_800_to_2500_nm": 41}, "ground_state": {"method": "r²SCAN", "program": "dft", "energy_above_hull_meV_per_atom": 67, "magnetic_order": "ferromagnetic"}, "notes_on_the_results": {"notes": ["The free electrons' plasma energy is 6.44 eV (6.2 across c and 6.8 along c). The mean ε₁ first rises through zero at 2.20 eV, but with an ε₂ of 26 that is too damped to count as a plasmon. The mean ε has no plasmon up to 24 eV.", "The mean ε₂ of the transitions between bands is already over 1 at 0.3 eV, the lowest energy that is looked at, so no onset is given.", "The absorption of a small sphere of it in water has no strong, clear peak between 0.5 and 5 eV, but rises to 69 μm² per μm³ by 5 eV. The sphere's plasmon needs ε₁ near −3.5 and a small ε₂.", "From 2.16 eV to 2.45 eV, ε₁ is negative for one polarisation and positive for another, and that is the widest of several such stretches. But to count as hyperbolic it has to be larger in size than ε₂ in both, and no such range is 0.05 eV wide. Within that stretch it comes nearest at 2.28 eV, where ε is 2.8 + 29i across c and −2.6 + 27i along c."]}, "run_times": {"this_property": ["r²SCAN single point with independent-particle optics (4 atoms, 3,456 k-points, 76 bands, k·p interpolation between the k-points, spin-polarised): 2.0 min on 4 vCPUs (AMD EPYC)."]}}